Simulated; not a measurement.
{"formula": "Cu4PtO5", "space_group": "P2/m", "property": "phonon spectrum", "method": {"name": "harmonic phonons by finite displacements in r²SCAN", "program": "The DFT code for the forces and phonopy 4.13 for the interpolation, with our own scripts for the force constants and sums", "known_error": "In our tests of r²SCAN on magnetic insulators, mostly with a U, the highest optical frequency at Γ, without any longitudinal shift, was typically 1% from the measured one and at worst 35% (17 crystals), and the entropy, which lacks the spins' part, up to 22% too low (4)."}, "notes": ["The force constants are from frozen waves at 8 distinct wavevectors, on a superlattice that is at least 8 Å across.", "Its magnetic state has less symmetry than its space group, as has any distortion that comes with it, which can split modes, and where it makes two kinds of one named point, the softer is listed.", "The LO–TO splitting is from Born charges and ε∞ found by perturbation theory with PBEsol+U, on the crystal as relaxed in PBEsol+U, with a U of 7 eV on Cu, so the longitudinal modes and the highest frequency are less sure than the rest.", "On a superlattice under 10 Å across the displacements may be off by 5% or more, since it has few of the long waves on which they rest.", "The sums over the modes are given whether or not the crystal survives to each temperature, and leave out anharmonicity, thermal expansion and the spins' part.", "An instability between the calculated wavevectors could be missed, as could a weak one to a uniform strain.", "The Debye temperature is that of a Debye spectrum with the same mean frequency, and can lie far from the usual one, which rests on the sound waves.", "The dispersion's lines are in the reciprocal axes of the conventional cell, and run from Γ up to the wave that doubles the primitive cell. A point with * is interpolated, which is least sure for the lowest branches, and can make a real mode imaginary. At ζ = 0 the longitudinal modes have their shift for that direction. On a superlattice under 10 Å across, a low mode with * can be off by half or more, as one was in our test of HfVGe.", "Wavevectors q are in the reciprocal axes of the conventional cell.", "The values leave out spin–orbit coupling.", "The remaining notes are on the crystal's structure and ground state.", "r²SCAN binds monovalent Cu in oxides too weakly against divalent Cu and the metal, by about 0.1 eV for each Cu atom in our test against measurement. So it makes Cu₂O unstable against CuO and Cu, though the real one is stable.", "r²SCAN can choose the wrong magnetic order, or give one to a crystal that really has none."], "caution": "The crystal's structure or ground state is in some doubt; see the notes after the results.", "structure": {"cell": {"a": 4.172, "b": 5.17, "c": 10.552, "beta": 100.32}, "sites": [["Cu", "1a", 0, 0, 0], ["Cu", "1e", 0.5, 0.5, 0], ["Cu", "2m", 0.2013, 0, 0.3955], ["Cu", "2m", 0.4096, 0, 0.8063], ["Cu", "2n", 0.0673, 0.5, 0.1992], ["Pt", "2n", 0.3081, 0.5, 0.6063], ["O", "2k", 0, 0.2434, 0.5], ["O", "4o", 0.2067, 0.2486, 0.9045], ["O", "4o", 0.3814, 0.249, 0.29]], "relaxed_in": "r²SCAN", "starting_structure": "a calculated one from the Materials Project"}, "values": {"has_imaginary_modes": false, "highest_frequency_cm-1": 661, "optical_frequencies_at_gamma_cm-1": [67, 70, 102, 102, 123, 124, 128, 134, 148, 160, 164, 166, 172, 173, 174, 185, 199, 204, 206, 215, 233, 237, 240, 253, 301, 304, 325, 326, 334, 365, 385, 400, 406, 451, 458, 462, 464, 473, 482, 486, 486, 498, 502, 511, 517, 521, 528, 533, 536, 553, 553, 562, 626, 637, 644, 651, 652], "frequencies_at_zone_boundary_cm-1": {"q = (0, 0, 1/2)": [23, 33, 52, 62, 66, 85, 107, 118, 123, 124, 125, 154, 156, 161, 168, 172, 177, 181, 182, 197, 199, 214, 218, 222, 238, 261, 266, 270, 298, 328, 336, 350, 357, 375, 381, 444, 448, 452, 462, 467, 471, 474, 482, 489, 499, 512, 514, 517, 525, 526, 536, 550, 557, 558, 565, 626, 637, 644, 651, 652], "q = (0, 1/2, 0)": [25, 63, 90, 111, 115, 117, 118, 130, 136, 139, 139, 141, 142, 143, 149, 152, 168, 181, 185, 195, 200, 220, 227, 228, 231, 236, 259, 280, 281, 284, 399, 404, 428, 434, 447, 454, 454, 463, 468, 469, 475, 477, 477, 483, 484, 489, 491, 500, 504, 518, 530, 539, 551, 578, 582, 592, 614, 617, 620, 631], "q = (1/2, 0, 1/2)": [62, 87, 89, 94, 103, 112, 119, 121, 134, 138, 139, 140, 144, 147, 148, 151, 152, 154, 170, 172, 186, 199, 218, 233, 236, 245, 258, 266, 292, 309, 346, 366, 396, 409, 424, 448, 450, 460, 461, 470, 472, 479, 479, 480, 492, 497, 500, 508, 512, 518, 521, 527, 539, 552, 560, 629, 637, 638, 651, 661], "q = (0, 1/2, 1/2)": [65, 85, 90, 100, 102, 111, 118, 124, 126, 129, 130, 135, 145, 147, 154, 160, 176, 182, 191, 192, 199, 221, 227, 228, 229, 252, 258, 259, 285, 290, 400, 404, 429, 430, 450, 452, 459, 460, 466, 468, 475, 477, 479, 483, 485, 488, 492, 501, 505, 518, 524, 546, 550, 573, 579, 603, 608, 619, 620, 628], "q = (1/2, 0, 0)": [73, 83, 91, 91, 98, 108, 111, 122, 130, 131, 134, 142, 147, 148, 149, 152, 155, 168, 179, 182, 186, 202, 212, 219, 233, 238, 250, 292, 295, 298, 348, 368, 392, 406, 429, 445, 456, 460, 462, 465, 474, 474, 479, 486, 495, 495, 496, 506, 511, 519, 521, 529, 540, 552, 560, 629, 636, 639, 651, 661], "q = (1/2, 1/2, 1/2)": [73, 106, 112, 115, 118, 121, 124, 126, 130, 132, 134, 144, 146, 147, 149, 152, 164, 177, 178, 184, 197, 212, 218, 219, 228, 261, 266, 274, 316, 329, 354, 360, 366, 424, 441, 453, 463, 466, 468, 469, 471, 474, 478, 481, 485, 506, 508, 511, 530, 534, 539, 545, 560, 569, 576, 582, 593, 606, 615, 633], "q = (1/2, 1/2, 0)": [90, 104, 110, 112, 113, 115, 117, 124, 128, 129, 135, 138, 141, 146, 162, 169, 172, 177, 177, 183, 198, 210, 220, 222, 228, 237, 263, 299, 316, 321, 338, 357, 414, 418, 421, 444, 457, 466, 467, 468, 471, 474, 477, 485, 503, 505, 509, 514, 520, 536, 542, 543, 560, 566, 576, 588, 589, 604, 617, 632]}, "dispersion_cm-1": {"(ζ, 0, 0)": {"ζ = 0": [0, 0, 0, 67, 70, 102, 102, 123, 124, 128, 133, 148, 160, 164, 166, 172, 173, 174, 185, 199, 204, 206, 217, 233, 237, 240, 253, 301, 304, 325, 327, 334, 365, 385, 400, 406, 452, 458, 464, 465, 473, 482, 486, 491, 499, 510, 511, 517, 521, 528, 533, 544, 553, 562, 563, 626, 637, 644, 652, 652], "ζ = 1/4*": [37, 58, 67, 83, 88, 97, 104, 121, 128, 134, 143, 145, 153, 154, 160, 164, 171, 172, 180, 181, 191, 195, 217, 221, 239, 253, 260, 277, 299, 314, 339, 355, 380, 388, 412, 428, 455, 463, 464, 467, 469, 476, 481, 489, 498, 502, 507, 510, 515, 527, 529, 535, 547, 553, 564, 628, 637, 639, 651, 659], "ζ = 1/2": [73, 83, 91, 91, 98, 108, 111, 122, 130, 131, 134, 142, 147, 148, 149, 152, 155, 168, 179, 182, 186, 202, 212, 219, 233, 238, 250, 292, 295, 298, 348, 368, 392, 406, 429, 445, 456, 460, 462, 465, 474, 474, 479, 486, 495, 495, 496, 506, 511, 519, 521, 529, 540, 552, 560, 629, 636, 639, 651, 661]}, "(0, ζ, 0)": {"ζ = 0": [0, 0, 0, 67, 70, 102, 102, 123, 124, 128, 133, 148, 160, 164, 166, 172, 173, 174, 185, 199, 204, 206, 215, 233, 238, 240, 253, 301, 304, 325, 326, 334, 366, 385, 400, 407, 451, 458, 462, 464, 473, 483, 486, 487, 498, 502, 515, 517, 521, 529, 533, 536, 553, 553, 586, 626, 637, 644, 651, 652], "ζ = 1/4*": [16, 32, 86, 95, 107, 108, 119, 128, 128, 134, 140, 148, 149, 153, 156, 160, 162, 170, 184, 190, 195, 203, 204, 232, 246, 252, 257, 285, 293, 310, 359, 369, 395, 412, 417, 426, 458, 461, 467, 474, 479, 482, 483, 486, 493, 496, 500, 507, 513, 523, 527, 532, 545, 571, 596, 609, 618, 633, 638, 643], "ζ = 1/2": [25, 63, 90, 111, 115, 117, 118, 130, 136, 139, 139, 141, 142, 143, 149, 152, 168, 181, 185, 195, 200, 220, 227, 228, 231, 236, 259, 280, 281, 284, 399, 404, 428, 434, 447, 454, 454, 463, 468, 469, 475, 477, 477, 483, 484, 489, 491, 500, 504, 518, 530, 539, 551, 578, 582, 592, 614, 617, 620, 631]}, "(0, 0, ζ)": {"ζ = 0": [0, 0, 0, 67, 70, 102, 102, 123, 124, 129, 133, 148, 160, 164, 166, 172, 173, 174, 185, 199, 204, 206, 215, 233, 237, 240, 253, 301, 304, 325, 326, 334, 365, 385, 400, 406, 454, 458, 462, 464, 473, 482, 486, 487, 498, 503, 511, 521, 528, 532, 535, 550, 553, 562, 562, 626, 637, 644, 651, 652], "ζ = 1/4*": [12, 29, 38, 48, 82, 91, 107, 114, 123, 125, 138, 146, 160, 162, 168, 173, 175, 175, 190, 193, 198, 210, 220, 231, 233, 248, 257, 289, 301, 327, 331, 338, 368, 378, 384, 427, 453, 454, 462, 467, 473, 478, 482, 490, 498, 507, 512, 523, 526, 527, 536, 551, 554, 560, 563, 626, 637, 644, 651, 652], "ζ = 1/2": [23, 33, 52, 62, 66, 85, 107, 118, 123, 124, 125, 154, 156, 161, 168, 172, 177, 181, 182, 197, 199, 214, 218, 222, 238, 261, 266, 270, 298, 328, 336, 350, 357, 375, 381, 444, 448, 452, 462, 467, 471, 474, 482, 489, 499, 512, 514, 517, 525, 526, 536, 550, 557, 558, 565, 626, 637, 644, 651, 652]}}, "density_of_states": {"bin_width_cm-1": 40, "percent_of_modes": [1, 3, 7, 15, 10, 6, 4, 4, 2, 4, 4, 11, 12, 7, 3, 6, 2]}, "mean_frequency_cm-1": 336, "mean_frequency_by_element_cm-1": {"Cu": 214, "Pt": 156, "O": 470}, "debye_temperature_of_the_mean_frequency_K": 646, "widest_gap_cm-1": 0, "zero_point_energy_meV_per_atom": 62.6, "vibrational_free_energy_meV_per_atom": {"50 K": 62, "100 K": 61, "200 K": 51, "298 K": 33, "600 K": -57, "1000 K": -233}, "vibrational_entropy_J_per_K_mol_atoms": {"50 K": 1.4, "100 K": 5.4, "200 K": 13.6, "298 K": 20.7, "600 K": 35.9, "1000 K": 48.1}, "isochoric_heat_capacity_J_per_K_mol_atoms": {"50 K": 3.3, "100 K": 8.4, "200 K": 15.6, "298 K": 19.5, "600 K": 23.3, "1000 K": 24.3}, "isochoric_specific_heat_at_298_K_J_per_g_K": 0.369, "mean_on_site_force_constant_N_per_m": {"Cu": 222, "Pt": 416, "O": 224}, "rms_displacement_along_one_axis_at_298_K_Å": {"Cu": 0.078, "Pt": 0.067, "O": 0.082}, "rms_displacement_along_one_axis_at_0_K_Å": {"Cu": 0.04, "Pt": 0.028, "O": 0.052}, "rms_displacement_by_axis_at_298_K_Å": {"Cu": {"a": 0.083, "b": 0.068, "c": 0.083}, "Pt": {"a": 0.069, "b": 0.062, "c": 0.07}, "O": {"a": 0.088, "b": 0.07, "c": 0.087}}}, "ground_state": {"method": "r²SCAN", "program": "dft", "energy_above_hull_meV_per_atom": 17, "magnetic_order": "antiferromagnetic"}, "notes_on_the_results": {"notes": ["The optical frequencies at Γ are without the shift of the longitudinal modes, which takes none above the highest.", "The zone's boundary is listed only where a wave doubles the cell. The softest mode there has 54% of its kinetic energy on Pt, 32% on Cu and 14% on O, and moves the atoms mostly along b.", "The spectrum has no gap wider than 6 cm⁻¹.", "The forces are those of its calculated antiferromagnetic order at 0 K.", "The remaining notes are on the crystal's structure and ground state.", "In its magnetic order, a distortion shifts atoms by up to 0.03 Å, which is averaged out in the structure that is given.", "The ground state's band edges weren't searched for again with spin–orbit coupling, so its gap with that may be too wide.", "Without a U, the gap in r²SCAN of a compound with moments on an open d shell can be several times too narrow."]}, "run_times": {"this_property": ["r²SCAN single point, 296 runs (spin-polarised): from 53 s (40 atoms, 128 k-points) to 17 min (80 atoms, 64 k-points) on 16 vCPUs, summing to 21 h.", "PBEsol+U single point, 4 runs (40 atoms, spin-polarised): from 22 s (24 k-points) to 63 s (96 k-points) on 16 vCPUs, summing to 2.5 min.", "PBEsol+U search for the lowest filling of the orbitals (40 atoms, 9 k-points, spin-polarised, light settings): 72 s on 4 vCPUs (Intel Xeon).", "PBEsol+U relaxation (40 atoms, 48 k-points, spin-polarised, 6 steps): 66 s on 16 vCPUs (Intel Xeon).", "PBEsol+U single point with band energies, 2 runs (40 atoms, 90 k-points, spin-polarised): 61 s (bands at 5 k-points) and 2.5 min (bands at 97 k-points) on 16 vCPUs (Intel Xeon).", "PBEsol+U DFPT permittivity and Born charges with their ground state (40 atoms, 90 k-points, further k-points of its own for the field's response, spin-polarised): 9.3 min on 16 vCPUs (Intel Xeon).", "phonopy, phonon spectrum and thermal properties from given force constants (20 atoms): 16 s on 4 vCPUs (Intel Xeon).", "phonopy, phonon density of states from given force constants (20 atoms): 5 s on 4 vCPUs (Intel Xeon).", "phonopy, phonon dispersion from given force constants (20 atoms): 2 s on 4 vCPUs (Intel Xeon).", "Together these used 341 vCPU-hours."]}}